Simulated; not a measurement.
{"formula": "Mg2Hf3Pt3", "space_group": "P6_3/mcm", "property": "optical response and colour of a metal", "method": {"name": "r²SCAN", "program": "dft", "known_error": "In our tests on 21 metals, its reflectance near 633 nm missed the measured one by 4 percentage points in the median, but by 19 to 28 in copper, TiN and AuAl₂, and in an earlier test by 38 in VN."}, "notes": ["The spectrum is that of independent particles, without local fields or spin–orbit coupling. The free electrons' damping isn't calculated, but taken as 0.1 eV. The transitions between bands are smeared by 0.1 eV, and their lifetimes, which would smooth peaks and dips, are left out.", "A reflectance is a flat surface's at normal incidence, and the colour is that of its mirror reflection in daylight. They and ε are means over polarisations. The film is free-standing and has that mean ε, and the sunlight is AM1.5G. The sphere is far smaller than the wavelength, and a value for a range is a mean over photon energy. The dip is the lowest clear local minimum from 390 to 750 nm, and its place is only rough.", "The lowest plasmon is taken as the first energy at which ε₁ rises through zero with an ε₂ under 2, or under 5 if that zero is sharp. The strongest peak of energy loss can lie far higher. Over 8 eV ε₁ often grazes zero, so the plasmon can be many eV wide, and another zero could have counted. Its energy hasn't been tested against measurement."], "values": {"unscreened_plasma_energy_of_free_electrons_eV": 3.35, "least_unscreened_plasma_energy_over_polarisations_eV": 3.27, "polarisation_of_plasmon_and_onset": "none, as they are those of the mean ε", "lowest_plasmon_eV": 14.71, "interband_onset_eV": null, "reflectance_percent": {"450 nm": 50, "550 nm": 57, "633 nm": 60, "650 nm": 60}, "permittivity_at_633_nm": {"ε1": -3.9, "ε2": 23}, "dip_in_reflectance": {"wavelength_nm": 410, "reflectance_percent": 38}, "interband_ε2": {"0.5 eV": 41, "0.75 eV": 39, "1 eV": 35, "1.25 eV": 38, "1.5 eV": 31, "2 eV": 22, "3 eV": 9.1, "5 eV": 10}, "plasmonic_quality_−ε1/ε2_at_633_nm": 0.17, "colour_CIELAB": {"L*": 81, "a*": -2, "b*": 8, "C*": 8}, "sunlight_absorbed_by_an_opaque_piece_percent": 42, "daylight_through_a_10_nm_film_percent": 23, "width_of_hyperbolic_range_eV": 0.0, "absorption_of_a_small_sphere_in_water_um2_per_um3": {"400 to 700 nm": 18, "700 to 1350 nm": 4.2}, "mean_interband_ε2_from_800_to_2500_nm": 37}, "structure": {"cell": {"a": 7.944, "c": 5.362}, "sites": [["Mg", "4d", "1/3", "2/3", 0], ["Hf", "6g", 0.2495, 0, 0.25], ["Pt", "6g", 0.6086, 0, 0.25]], "relaxed_in": "r²SCAN", "starting_structure": "a guess, made by putting other elements into another crystal's structure, and relaxing or resizing it with learned potentials"}, "ground_state": {"method": "r²SCAN", "program": "dft", "energy_above_hull_meV_per_atom": 0, "magnetic_order": "none"}, "notes_on_the_results": {"notes": ["The free electrons' plasma energy is 3.35 eV (3.3 across c and 3.5 along c). The mean ε₁ first rises through zero at 0.64 eV, but with an ε₂ of 44 that is too damped to count as a plasmon. The lowest zero that is sharp, or has little loss, is the plasmon at 14.71 eV.", "Up to 8 eV, the mean ε₂ of the transitions between bands has local peaks of 12 at 3.3 eV and 12 at 4.7 eV. It is already over 1 at 0.3 eV, the lowest energy that is looked at, so no onset is given. A clear window, in which it stays under 1 just above the plasmon, is looked for only where the plasmon lies under 5 eV.", "At 633 nm, depending on the polarisation, it reflects 58% across c and 63% along c, a contrast of 5 points.", "Between 0.5 and 5 eV, a small sphere of it in water absorbs with its most prominent peak at 2.85 eV, where its cross-section for each volume is 32 μm² per μm³ and ε is 0.04 + 7.5i for the polarisation that absorbs most. By 5 eV that cross-section has risen further, to 53. The sphere's plasmon needs ε₁ near −3.5 and a small ε₂.", "From 3.15 eV to 3.92 eV, ε₁ is negative for one polarisation and positive for another, and that is the widest of several such stretches. But to count as hyperbolic it has to be larger in size than ε₂ in both, and no such range is 0.05 eV wide. Within that stretch it comes nearest at 3.44 eV, where ε is −1.2 + 10i across c and 2.6 + 12i along c."]}, "run_times": {"this_property": ["r²SCAN single point with independent-particle optics (16 atoms, 288 k-points, 300 bands, k·p interpolation between the k-points): 6.5 min on 4 vCPUs (Intel Xeon)."]}}